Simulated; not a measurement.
{"series": "A molecule breaks one of a surface atom's bonds (the etchant: HF; the proton's relay: H₂O; the atom's end groups: (NH₂); the atom's bonds to the solid: 3; the kind of bond: one to the solid)", "what_changes": "the surface and its site, and where an atom has unlike bonds the one that breaks", "about": "These values are gathered from the members' own records, and the series may have further members that aren't given here. A pair of members is compared in the methods that have both. The methods disagree on it if two put it in opposite orders, each by more than any stated margin, and it's otherwise too close to tell if one is within that margin. Signs are counted likewise. A percentage is null where the mean size is within the margin. Agreement between methods doesn't show that they're right.", "quantities": [{"quantity": "the barrier from the lowest earlier minimum on the surface to the saddle, in eV", "methods_and_checks": ["Plane-wave PAW DFT on slabs in the DFT code, with no zero-point terms. A learned potential proposed the structures, r²SCAN+rVV10 converged them, and any other method is a single point on those. Where 17 saddles from the same search were set against experiments, mostly for small molecules on silicon and metals, r²SCAN+rVV10's energy from the gas was off by 0.38 eV on average (70% of their mean size), and too low in 16. Against seven measured activation energies of eliminations from silanes, halodisilanes and germanes in the gas, r²SCAN+rVV10 with zero-point terms was off by 0.18 eV on average (8%), and missed our mark on the changes between like reactions (0.28 eV off, or about 100% of their mean size). On those molecules ωB97M-V (7%) and CCSD(T) (5%) met our marks. The highest step of one atom's removal didn't predict the measured activation energies of eight whole etches of Si and SiO₂, and missed our mark. Three of those, all by halogens or their atoms, had a stage for which no path to a stable product was found, and the other five were off by 0.8 eV on average (about 80%). RPBE has no dispersion term, so can put a state that dispersion binds, as it does a large adsorbed molecule, far too high. The methods' agreement is therefore also counted without it. A value “on a cluster” is a hybrid's on the slab, corrected to the named method on a cluster that is cut from it, and so isn't independent of that hybrid's."], "members": [{"member": "β-Si₃N₄(0001) with 6.0 NH₂ and 6.0 NH per nm²; site 1; (*N)₂(*NH)Si(NH₂); bond to *N (a back bond)", "note": "Its own record lists a doubt.", "r²SCAN+rVV10": 1.8, "CCSD(T) on a cluster": 1.91, "HSE06-D3(BJ)": 1.93, "rev-vdW-DF2": 1.75, "RPBE": 1.93, "ωB97M-V": 1.78}, {"member": "β-Si₃N₄(0001) with 6.0 NH₂ and 6.0 NH per nm²; site 1; (*N)₂(*NH)Si(NH₂); bond to *NH (a back bond)", "note": "Its own record lists a doubt. The bond may stay as a dative one, so this is an addition across it.", "r²SCAN+rVV10": 1.31, "CCSD(T) on a cluster": 1.5, "HSE06-D3(BJ)": 1.36, "rev-vdW-DF2": 1.27, "RPBE": 1.51, "ωB97M-V": 1.42}], "agreement": {"margin": 0.03, "all methods but CCSD(T) on a cluster and RPBE": {"on_each_member's_sign": {"agree": 2, "disagree": 0}, "on_each_pair's_order": {"agree": 1, "disagree": 0}}, "all methods": {"on_each_member's_sign": {"agree": 2, "disagree": 0}, "on_each_pair's_order": {"agree": 1, "disagree": 0}}, "HSE06-D3(BJ) against r²SCAN+rVV10": {"on_each_member's_sign": {"agree": 2, "disagree": 0}, "on_each_pair's_order": {"agree": 1, "disagree": 0}, "mean_difference": 0.09, "mean_absolute_difference_as_percent_of_the_mean_size": 5.8, "mean_absolute_difference_in_changes_between_members_as_percent_of_their_mean_size": 16.3}, "rev-vdW-DF2 against r²SCAN+rVV10": {"on_each_member's_sign": {"agree": 2, "disagree": 0}, "on_each_pair's_order": {"agree": 1, "disagree": 0}, "mean_difference": -0.045, "mean_absolute_difference_as_percent_of_the_mean_size": 2.9, "mean_absolute_difference_in_changes_between_members_as_percent_of_their_mean_size": 2.0}, "ωB97M-V against r²SCAN+rVV10": {"on_each_member's_sign": {"agree": 2, "disagree": 0}, "on_each_pair's_order": {"agree": 1, "disagree": 0}, "mean_difference": 0.045, "mean_absolute_difference_as_percent_of_the_mean_size": 4.2, "mean_absolute_difference_in_changes_between_members_as_percent_of_their_mean_size": 26.5}, "CCSD(T) on a cluster against r²SCAN+rVV10": {"on_each_member's_sign": {"agree": 2, "disagree": 0}, "on_each_pair's_order": {"agree": 1, "disagree": 0}, "mean_difference": 0.15, "mean_absolute_difference_as_percent_of_the_mean_size": 9.6, "mean_absolute_difference_in_changes_between_members_as_percent_of_their_mean_size": 16.3}, "RPBE against r²SCAN+rVV10": {"on_each_member's_sign": {"agree": 2, "disagree": 0}, "on_each_pair's_order": {"agree": 1, "disagree": 0}, "mean_difference": 0.165, "mean_absolute_difference_as_percent_of_the_mean_size": 10.6, "mean_absolute_difference_in_changes_between_members_as_percent_of_their_mean_size": 14.3}}}, {"quantity": "the largest rise on the whole way from the reactants to the products, any desorption included, in eV", "methods_and_checks": ["Plane-wave PAW DFT on slabs in the DFT code, with no zero-point terms. A learned potential proposed the structures, r²SCAN+rVV10 converged them, and any other method is a single point on those. Where 17 saddles from the same search were set against experiments, mostly for small molecules on silicon and metals, r²SCAN+rVV10's energy from the gas was off by 0.38 eV on average (70% of their mean size), and too low in 16. Against seven measured activation energies of eliminations from silanes, halodisilanes and germanes in the gas, r²SCAN+rVV10 with zero-point terms was off by 0.18 eV on average (8%), and missed our mark on the changes between like reactions (0.28 eV off, or about 100% of their mean size). On those molecules ωB97M-V (7%) and CCSD(T) (5%) met our marks. The highest step of one atom's removal didn't predict the measured activation energies of eight whole etches of Si and SiO₂, and missed our mark. Three of those, all by halogens or their atoms, had a stage for which no path to a stable product was found, and the other five were off by 0.8 eV on average (about 80%). RPBE has no dispersion term, so can put a state that dispersion binds, as it does a large adsorbed molecule, far too high. The methods' agreement is therefore also counted without it. A value “on a cluster” is a hybrid's on the slab, corrected to the named method on a cluster that is cut from it, and so isn't independent of that hybrid's."], "members": [{"member": "β-Si₃N₄(0001) with 6.0 NH₂ and 6.0 NH per nm²; site 1; (*N)₂(*NH)Si(NH₂); bond to *N (a back bond)", "note": "Its own record lists a doubt. It includes the relay's own desorption. In r²SCAN+rVV10 its surface after the step lies 0.96 eV above the lowest product found, so a better way to the gas may need up to that much less.", "r²SCAN+rVV10": 2.05, "CCSD(T) on a cluster": 1.97, "HSE06-D3(BJ)": 2.09, "rev-vdW-DF2": 2.12, "RPBE": 2.07, "ωB97M-V": 1.94}, {"member": "β-Si₃N₄(0001) with 6.0 NH₂ and 6.0 NH per nm²; site 1; (*N)₂(*NH)Si(NH₂); bond to *NH (a back bond)", "note": "Its own record lists a doubt. The bond may stay as a dative one, so this is an addition across it. It includes the relay's own desorption. In r²SCAN+rVV10 its surface after the step lies 0.30 eV above the lowest product found, so a better way to the gas may need up to that much less.", "r²SCAN+rVV10": 2.0, "CCSD(T) on a cluster": 2.04, "HSE06-D3(BJ)": 1.99, "rev-vdW-DF2": 1.91, "RPBE": 1.72, "ωB97M-V": 2.0}], "agreement": {"margin": 0.03, "all methods but CCSD(T) on a cluster and RPBE": {"on_each_member's_sign": {"agree": 2, "disagree": 0}, "on_each_pair's_order": {"agree": 0, "disagree": 1}}, "all methods": {"on_each_member's_sign": {"agree": 2, "disagree": 0}, "on_each_pair's_order": {"agree": 0, "disagree": 1}}, "HSE06-D3(BJ) against r²SCAN+rVV10": {"on_each_member's_sign": {"agree": 2, "disagree": 0}, "on_each_pair's_order": {"agree": 1, "disagree": 0}, "mean_difference": 0.015, "mean_absolute_difference_as_percent_of_the_mean_size": 1.2, "mean_absolute_difference_in_changes_between_members_as_percent_of_their_mean_size": 100.0}, "rev-vdW-DF2 against r²SCAN+rVV10": {"on_each_member's_sign": {"agree": 2, "disagree": 0}, "on_each_pair's_order": {"agree": 1, "disagree": 0}, "mean_difference": -0.01, "mean_absolute_difference_as_percent_of_the_mean_size": 4.0, "mean_absolute_difference_in_changes_between_members_as_percent_of_their_mean_size": 320.0}, "ωB97M-V against r²SCAN+rVV10": {"on_each_member's_sign": {"agree": 2, "disagree": 0}, "on_each_pair's_order": {"agree": 0, "disagree": 1}, "mean_difference": -0.055, "mean_absolute_difference_as_percent_of_the_mean_size": 2.7, "mean_absolute_difference_in_changes_between_members_as_percent_of_their_mean_size": 220.0}, "CCSD(T) on a cluster against r²SCAN+rVV10": {"on_each_member's_sign": {"agree": 2, "disagree": 0}, "on_each_pair's_order": {"agree": 0, "disagree": 1}, "mean_difference": -0.02, "mean_absolute_difference_as_percent_of_the_mean_size": 3.0, "mean_absolute_difference_in_changes_between_members_as_percent_of_their_mean_size": 240.0}, "RPBE against r²SCAN+rVV10": {"on_each_member's_sign": {"agree": 2, "disagree": 0}, "on_each_pair's_order": {"agree": 1, "disagree": 0}, "mean_difference": -0.13, "mean_absolute_difference_as_percent_of_the_mean_size": 7.4, "mean_absolute_difference_in_changes_between_members_as_percent_of_their_mean_size": 600.0}}}, {"quantity": "the saddle's energy from the gas, in eV", "methods_and_checks": ["Plane-wave PAW DFT on slabs in the DFT code, with no zero-point terms. A learned potential proposed the structures, r²SCAN+rVV10 converged them, and any other method is a single point on those. Where 17 saddles from the same search were set against experiments, mostly for small molecules on silicon and metals, r²SCAN+rVV10's energy from the gas was off by 0.38 eV on average (70% of their mean size), and too low in 16. Against seven measured activation energies of eliminations from silanes, halodisilanes and germanes in the gas, r²SCAN+rVV10 with zero-point terms was off by 0.18 eV on average (8%), and missed our mark on the changes between like reactions (0.28 eV off, or about 100% of their mean size). On those molecules ωB97M-V (7%) and CCSD(T) (5%) met our marks. The highest step of one atom's removal didn't predict the measured activation energies of eight whole etches of Si and SiO₂, and missed our mark. Three of those, all by halogens or their atoms, had a stage for which no path to a stable product was found, and the other five were off by 0.8 eV on average (about 80%). RPBE has no dispersion term, so can put a state that dispersion binds, as it does a large adsorbed molecule, far too high. The methods' agreement is therefore also counted without it. A value “on a cluster” is a hybrid's on the slab, corrected to the named method on a cluster that is cut from it, and so isn't independent of that hybrid's."], "members": [{"member": "β-Si₃N₄(0001) with 6.0 NH₂ and 6.0 NH per nm²; site 1; (*N)₂(*NH)Si(NH₂); bond to *N (a back bond)", "note": "Its own record lists a doubt.", "r²SCAN+rVV10": 0.29, "CCSD(T) on a cluster": 0.63, "HSE06-D3(BJ)": 0.55, "rev-vdW-DF2": 0.39, "RPBE": 1.26, "ωB97M-V": 0.47}, {"member": "β-Si₃N₄(0001) with 6.0 NH₂ and 6.0 NH per nm²; site 1; (*N)₂(*NH)Si(NH₂); bond to *NH (a back bond)", "note": "Its own record lists a doubt. The bond may stay as a dative one, so this is an addition across it.", "r²SCAN+rVV10": -0.19, "CCSD(T) on a cluster": 0.22, "HSE06-D3(BJ)": -0.01, "rev-vdW-DF2": -0.09, "RPBE": 0.83, "ωB97M-V": 0.12}], "agreement": {"margin": 0.03, "all methods but CCSD(T) on a cluster and RPBE": {"on_each_member's_sign": {"agree": 1, "disagree": 1}, "on_each_pair's_order": {"agree": 1, "disagree": 0}}, "all methods": {"on_each_member's_sign": {"agree": 1, "disagree": 1}, "on_each_pair's_order": {"agree": 1, "disagree": 0}}, "HSE06-D3(BJ) against r²SCAN+rVV10": {"on_each_member's_sign": {"agree": 1, "disagree": 0, "too_close_to_tell": 1}, "on_each_pair's_order": {"agree": 1, "disagree": 0}, "mean_difference": 0.22, "mean_absolute_difference_as_percent_of_the_mean_size": 91.7, "mean_absolute_difference_in_changes_between_members_as_percent_of_their_mean_size": 16.7}, "rev-vdW-DF2 against r²SCAN+rVV10": {"on_each_member's_sign": {"agree": 2, "disagree": 0}, "on_each_pair's_order": {"agree": 1, "disagree": 0}, "mean_difference": 0.1, "mean_absolute_difference_as_percent_of_the_mean_size": 41.7, "mean_absolute_difference_in_changes_between_members_as_percent_of_their_mean_size": 0.0}, "ωB97M-V against r²SCAN+rVV10": {"on_each_member's_sign": {"agree": 1, "disagree": 1}, "on_each_pair's_order": {"agree": 1, "disagree": 0}, "mean_difference": 0.245, "mean_absolute_difference_as_percent_of_the_mean_size": 102.1, "mean_absolute_difference_in_changes_between_members_as_percent_of_their_mean_size": 27.1}, "CCSD(T) on a cluster against r²SCAN+rVV10": {"on_each_member's_sign": {"agree": 1, "disagree": 1}, "on_each_pair's_order": {"agree": 1, "disagree": 0}, "mean_difference": 0.375, "mean_absolute_difference_as_percent_of_the_mean_size": 156.2, "mean_absolute_difference_in_changes_between_members_as_percent_of_their_mean_size": 14.6}, "RPBE against r²SCAN+rVV10": {"on_each_member's_sign": {"agree": 1, "disagree": 1}, "on_each_pair's_order": {"agree": 1, "disagree": 0}, "mean_difference": 0.995, "mean_absolute_difference_as_percent_of_the_mean_size": 414.6, "mean_absolute_difference_in_changes_between_members_as_percent_of_their_mean_size": 10.4}}}, {"quantity": "the adsorption energy, in eV", "methods_and_checks": ["Plane-wave PAW DFT on slabs in the DFT code, with no zero-point terms. A learned potential proposed the structures, r²SCAN+rVV10 converged them, and any other method is a single point on those. Where 17 saddles from the same search were set against experiments, mostly for small molecules on silicon and metals, r²SCAN+rVV10's energy from the gas was off by 0.38 eV on average (70% of their mean size), and too low in 16. Against seven measured activation energies of eliminations from silanes, halodisilanes and germanes in the gas, r²SCAN+rVV10 with zero-point terms was off by 0.18 eV on average (8%), and missed our mark on the changes between like reactions (0.28 eV off, or about 100% of their mean size). On those molecules ωB97M-V (7%) and CCSD(T) (5%) met our marks. The highest step of one atom's removal didn't predict the measured activation energies of eight whole etches of Si and SiO₂, and missed our mark. Three of those, all by halogens or their atoms, had a stage for which no path to a stable product was found, and the other five were off by 0.8 eV on average (about 80%). RPBE has no dispersion term, so can put a state that dispersion binds, as it does a large adsorbed molecule, far too high. The methods' agreement is therefore also counted without it. A value “on a cluster” is a hybrid's on the slab, corrected to the named method on a cluster that is cut from it, and so isn't independent of that hybrid's."], "members": [{"member": "β-Si₃N₄(0001) with 6.0 NH₂ and 6.0 NH per nm²; site 1; (*N)₂(*NH)Si(NH₂); bond to *N (a back bond)", "note": "Its own record lists a doubt.", "r²SCAN+rVV10": -1.5, "CCSD(T) on a cluster": -1.28, "HSE06-D3(BJ)": -1.37, "rev-vdW-DF2": -1.36, "RPBE": -0.67, "ωB97M-V": -1.31}, {"member": "β-Si₃N₄(0001) with 6.0 NH₂ and 6.0 NH per nm²; site 1; (*N)₂(*NH)Si(NH₂); bond to *NH (a back bond)", "note": "Its own record lists a doubt. The bond may stay as a dative one, so this is an addition across it.", "r²SCAN+rVV10": -1.5, "CCSD(T) on a cluster": -1.28, "HSE06-D3(BJ)": -1.37, "rev-vdW-DF2": -1.36, "RPBE": -0.67, "ωB97M-V": -1.31}], "agreement": {"margin": 0.03, "all methods but CCSD(T) on a cluster and RPBE": {"on_each_member's_sign": {"agree": 2, "disagree": 0}, "on_each_pair's_order": {"agree": 0, "disagree": 0, "too_close_to_tell": 1}}, "all methods": {"on_each_member's_sign": {"agree": 2, "disagree": 0}, "on_each_pair's_order": {"agree": 0, "disagree": 0, "too_close_to_tell": 1}}, "HSE06-D3(BJ) against r²SCAN+rVV10": {"on_each_member's_sign": {"agree": 2, "disagree": 0}, "on_each_pair's_order": {"agree": 0, "disagree": 0, "too_close_to_tell": 1}, "mean_difference": 0.13, "mean_absolute_difference_as_percent_of_the_mean_size": 8.7, "mean_absolute_difference_in_changes_between_members_as_percent_of_their_mean_size": null}, "rev-vdW-DF2 against r²SCAN+rVV10": {"on_each_member's_sign": {"agree": 2, "disagree": 0}, "on_each_pair's_order": {"agree": 0, "disagree": 0, "too_close_to_tell": 1}, "mean_difference": 0.14, "mean_absolute_difference_as_percent_of_the_mean_size": 9.3, "mean_absolute_difference_in_changes_between_members_as_percent_of_their_mean_size": null}, "ωB97M-V against r²SCAN+rVV10": {"on_each_member's_sign": {"agree": 2, "disagree": 0}, "on_each_pair's_order": {"agree": 0, "disagree": 0, "too_close_to_tell": 1}, "mean_difference": 0.19, "mean_absolute_difference_as_percent_of_the_mean_size": 12.7, "mean_absolute_difference_in_changes_between_members_as_percent_of_their_mean_size": null}, "CCSD(T) on a cluster against r²SCAN+rVV10": {"on_each_member's_sign": {"agree": 2, "disagree": 0}, "on_each_pair's_order": {"agree": 0, "disagree": 0, "too_close_to_tell": 1}, "mean_difference": 0.22, "mean_absolute_difference_as_percent_of_the_mean_size": 14.7, "mean_absolute_difference_in_changes_between_members_as_percent_of_their_mean_size": null}, "RPBE against r²SCAN+rVV10": {"on_each_member's_sign": {"agree": 2, "disagree": 0}, "on_each_pair's_order": {"agree": 0, "disagree": 0, "too_close_to_tell": 1}, "mean_difference": 0.83, "mean_absolute_difference_as_percent_of_the_mean_size": 55.3, "mean_absolute_difference_in_changes_between_members_as_percent_of_their_mean_size": null}}}, {"quantity": "the reaction energy, in eV", "methods_and_checks": ["Plane-wave PAW DFT on slabs in the DFT code, with no zero-point terms. A learned potential proposed the structures, r²SCAN+rVV10 converged them, and any other method is a single point on those. Where 17 saddles from the same search were set against experiments, mostly for small molecules on silicon and metals, r²SCAN+rVV10's energy from the gas was off by 0.38 eV on average (70% of their mean size), and too low in 16. Against seven measured activation energies of eliminations from silanes, halodisilanes and germanes in the gas, r²SCAN+rVV10 with zero-point terms was off by 0.18 eV on average (8%), and missed our mark on the changes between like reactions (0.28 eV off, or about 100% of their mean size). On those molecules ωB97M-V (7%) and CCSD(T) (5%) met our marks. The highest step of one atom's removal didn't predict the measured activation energies of eight whole etches of Si and SiO₂, and missed our mark. Three of those, all by halogens or their atoms, had a stage for which no path to a stable product was found, and the other five were off by 0.8 eV on average (about 80%). RPBE has no dispersion term, so can put a state that dispersion binds, as it does a large adsorbed molecule, far too high. The methods' agreement is therefore also counted without it. A value “on a cluster” is a hybrid's on the slab, corrected to the named method on a cluster that is cut from it, and so isn't independent of that hybrid's."], "members": [{"member": "β-Si₃N₄(0001) with 6.0 NH₂ and 6.0 NH per nm²; site 1; (*N)₂(*NH)Si(NH₂); bond to *N (a back bond)", "note": "Its own record lists a doubt. It's to the lowest product found, which is at another bond or site than the path. The path's own is +0.55 eV in r²SCAN+rVV10.", "r²SCAN+rVV10": -0.41, "CCSD(T) on a cluster": -0.22, "HSE06-D3(BJ)": -0.21, "rev-vdW-DF2": -0.27, "RPBE": 0.04, "ωB97M-V": -0.28}, {"member": "β-Si₃N₄(0001) with 6.0 NH₂ and 6.0 NH per nm²; site 1; (*N)₂(*NH)Si(NH₂); bond to *NH (a back bond)", "note": "Its own record lists a doubt. The bond may stay as a dative one, so this is an addition across it. It's to the lowest product found. The path's own is +0.50 eV in r²SCAN+rVV10.", "r²SCAN+rVV10": 0.2, "CCSD(T) on a cluster": 0.38, "HSE06-D3(BJ)": 0.38, "rev-vdW-DF2": 0.3, "RPBE": 0.87, "ωB97M-V": 0.33}], "agreement": {"margin": 0.03, "all methods but CCSD(T) on a cluster and RPBE": {"on_each_member's_sign": {"agree": 2, "disagree": 0}, "on_each_pair's_order": {"agree": 1, "disagree": 0}}, "all methods": {"on_each_member's_sign": {"agree": 1, "disagree": 1}, "on_each_pair's_order": {"agree": 1, "disagree": 0}}, "HSE06-D3(BJ) against r²SCAN+rVV10": {"on_each_member's_sign": {"agree": 2, "disagree": 0}, "on_each_pair's_order": {"agree": 1, "disagree": 0}, "mean_difference": 0.19, "mean_absolute_difference_as_percent_of_the_mean_size": 62.3, "mean_absolute_difference_in_changes_between_members_as_percent_of_their_mean_size": 3.3}, "rev-vdW-DF2 against r²SCAN+rVV10": {"on_each_member's_sign": {"agree": 2, "disagree": 0}, "on_each_pair's_order": {"agree": 1, "disagree": 0}, "mean_difference": 0.12, "mean_absolute_difference_as_percent_of_the_mean_size": 39.3, "mean_absolute_difference_in_changes_between_members_as_percent_of_their_mean_size": 6.6}, "ωB97M-V against r²SCAN+rVV10": {"on_each_member's_sign": {"agree": 2, "disagree": 0}, "on_each_pair's_order": {"agree": 1, "disagree": 0}, "mean_difference": 0.13, "mean_absolute_difference_as_percent_of_the_mean_size": 42.6, "mean_absolute_difference_in_changes_between_members_as_percent_of_their_mean_size": 0.0}, "CCSD(T) on a cluster against r²SCAN+rVV10": {"on_each_member's_sign": {"agree": 2, "disagree": 0}, "on_each_pair's_order": {"agree": 1, "disagree": 0}, "mean_difference": 0.185, "mean_absolute_difference_as_percent_of_the_mean_size": 60.7, "mean_absolute_difference_in_changes_between_members_as_percent_of_their_mean_size": 1.6}, "RPBE against r²SCAN+rVV10": {"on_each_member's_sign": {"agree": 1, "disagree": 1}, "on_each_pair's_order": {"agree": 1, "disagree": 0}, "mean_difference": 0.56, "mean_absolute_difference_as_percent_of_the_mean_size": 183.6, "mean_absolute_difference_in_changes_between_members_as_percent_of_their_mean_size": 36.1}}}]}